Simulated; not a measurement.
{"formula": "IrPdAs", "space_group": "P4/nmm", "property": "orbital make-up of the electronic states", "method": {"name": "r²SCAN, with Löwdin's projections of the states", "program": "our DFT code", "known_error": "In our tests on 61 crystals, our DFT code and VASP agreed within 0.05 eV on a centre and 1 point on a share nine times in ten, but another choice of orbitals often changes a share by 10 to 60% of itself, and typically moves a centre by 0.1 eV, or by 0.3 for an early metal's d and 0.7 for a metal's p."}, "notes": ["Our DFT code projects the states on free atoms' orbitals, made orthogonal by Löwdin's method, and our own script averages over energy, so counts and shares are approximate.", "A shell's centre is the mean energy of the middle 80% of its filled states, over all its element's atoms, and its marks are the means around their 10% and 90% points. Its count includes its share of the bonds, so a formally empty shell has one too.", "Energies are from the Fermi level, and states are counted down to −12 eV, or −17 for As 4s and As 4p. A shell may have gaps between its marks, so its centre is a mean and needn't be a level. Weight in a distant band can pull a mark far out, and the centre too.", "Densities of states are of both spins, and are converged to about 5%, except beside narrow peaks and in dips. Those at the Fermi level are averaged over about 0.1 eV, so beside a steep edge they take in its tail.", "The rest of the states lies in shells that aren't named, such as most elements' outer s, or in no orbital, as between the atoms. Most metals' empty p shells aren't projected on, so their neighbours' counts and shares take in part of that weight.", "These states are calculated without spin–orbit coupling, which would split Ir 5d."], "values": {"filled_shells": {"Ir 5d": {"electrons_per_atom": 7.9, "centre_eV": -3.52, "lower_mark_eV": -6.4, "upper_mark_eV": -1.1}, "Pd 4d": {"electrons_per_atom": 9.3, "centre_eV": -2.74, "lower_mark_eV": -4.9, "upper_mark_eV": -1.2}, "As 4s": {"electrons_per_atom": 1.6, "centre_eV": -12.55, "lower_mark_eV": -13.7, "upper_mark_eV": -4.9}, "As 4p": {"electrons_per_atom": 3.3, "centre_eV": -5.54, "lower_mark_eV": -7.5, "upper_mark_eV": -2.1}}, "states_at_the_fermi_level_per_eV_per_atom": 0.13, "mean_states_per_eV_per_atom_in_ranges_from_the_fermi_level": {"−1.5 to 0 eV": 0.77, "−0.3 to 0 eV": 0.15, "0 to 0.3 eV": 0.13, "0 to 1.5 eV": 0.42}, "shares_at_the_fermi_level_percent": {"Pd 4d": 34, "Ir 5d": 29, "As 4p": 23, "As 4s": 5, "the rest": 8}, "states_at_the_fermi_level_per_eV_per_atom_of_its_element": {"Ir 5d": 0.11, "Pd 4d": 0.13, "As 4s": 0.02, "As 4p": 0.089}}, "structure": {"origin_choice": 2, "cell": {"a": 3.946, "c": 6.147}, "sites": [["Ir", "2a", 0.75, 0.25, 0], ["Pd", "2c", 0.25, 0.25, 0.3702], ["As", "2c", 0.25, 0.25, 0.7586]], "relaxed_in": "r²SCAN", "starting_structure": "a calculated one from the Alexandria database"}, "ground_state": {"method": "r²SCAN", "program": "our DFT code", "energy_above_hull_meV_per_atom": 74, "magnetic_order": "none"}, "notes_on_the_results": {"notes": ["Within 1.5 eV of the Fermi level the density of states, per eV and atom and averaged over about 0.1 eV, is highest (1.68) at the lower end of that range. Within 1.5 eV of the Fermi level it is lowest (0.13) at +0.10 eV."]}, "run_times": {"this_property": ["Our DFT code, r²SCAN single point with density of states (6 atoms, 486 k-points, 3,179-point k-mesh for the density of states): 25 s on 4 vCPUs (AMD EPYC)."]}}